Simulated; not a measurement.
{"formula": "Si(CN2)2", "space_group": "Pn-3m", "property": "barrier to an ion's migration", "of": {"ion": "N", "charge": -3, "mechanism": "interstitial", "path": "the easiest"}, "method": {"name": "a search for hops in the learned potential PET-MAD, which gave no path to be calculated in r²SCAN", "program": "UPET 0.3.1 and ASE 3.30", "known_error": "For insulators' own interstitials we have compared only four barriers with measurements, and plain r²SCAN was 0.2 to 0.4 eV too low for F in three fluorites, and 0.06 for Ag in AgBr."}, "notes": ["Within one search, any second potential only recalculates the energies, with no atom moved, and its figures aren't given here.", "The remaining notes are on the crystal's structure and ground state.", "The gap in r²SCAN is typically 20 to 30% too narrow, by our tests."], "structure": {"origin_choice": 2, "cell": {"a": 6.641}, "sites": [["Si", "2a", 0.25, 0.25, 0.25], ["C", "4b", 0, 0, 0], ["N", "8e", 0.1043, 0.1043, 0.1043]], "relaxed_in": "r²SCAN", "starting_structure": "a calculated one from the Materials Project"}, "values": {"barrier_eV": null}, "ground_state": {"method": "r²SCAN", "program": "dft", "energy_above_hull_meV_per_atom": 222, "magnetic_order": "none"}, "notes_on_the_results": {"notes": ["No barrier is given, since in the learned potential PET-MAD the atoms round the interstitial rearrange too far for it to be followed from site to site, which can be a sign that the crystal itself is unstable. That rests on structures that the potential relaxed and DFT didn't."]}, "run_times": {"this_property": ["The learned potential PET-MAD, relaxations and nudged elastic bands for an interstitial's hops, unfinished (57 atoms): 2.4 min on 16 vCPUs (AMD EPYC)."]}}